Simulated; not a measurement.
{"formula": "Ni7AlAs2Te2", "space_group": "I4/mmm", "property": "plasma frequency and Fermi velocity", "method": {"name": "r²SCAN", "program": "The DFT code and BoltzTraP2 26.3.1", "known_error": "In our tests on 28 metals, its plasma frequencies missed the measured ones by 13% in the median and were mostly too high, most of all in the magnets Fe and FeSn, at 1.7 and 2.6 times the measured."}, "notes": ["BoltzTraP2 interpolated the bands from 273 irreducible k-points. The sums over the Fermi surface are at 300 K, without spin–orbit coupling. The plasma frequency is Drude's, unscreened. All electrons are taken to have one mean free path λ, which isn't calculated. Correlations that make electrons heavier are left out."], "values": {"plasma_frequency_eV": 4.67, "rms_fermi_velocity_1e5_m_per_s": 6.37, "resistivity_times_mean_free_path_1e-16_ohm_m2": 15.5, "lowest_plasma_frequency_eV": 1.63, "highest_plasma_frequency_eV": 5.6, "resistivity_times_mean_free_path_along_best_axis_1e-16_ohm_m2": 11.1, "resistivity_times_mean_free_path_along_worst_axis_1e-16_ohm_m2": 76.4}, "structure": {"cell": {"a": 3.65, "c": 27.405}, "sites": [["Ni", "2a", 0, 0, 0], ["Ni", "4e", 0, 0, 0.1988], ["Ni", "8g", 0, 0.5, 0.0624], ["Al", "2b", 0, 0, 0.5], ["As", "4e", 0, 0, 0.1136], ["Te", "4e", 0, 0, 0.2926]], "relaxed_in": "r²SCAN", "starting_structure": "a calculated one from the Alexandria database"}, "ground_state": {"method": "r²SCAN", "program": "dft", "energy_above_hull_meV_per_atom": 49, "magnetic_order": "none"}, "notes_on_the_results": {"notes": ["The plasma frequency is 5.60 eV in the ab plane and 1.63 along c, with a root mean square of 4.67. On their own k-mesh, these sums have 0.31 states per eV and atom at the Fermi level.", "The resistivity times λ is 11.1 × 10⁻¹⁶ Ω m² in the ab plane and 76.4 along c, with a harmonic mean of 15.5."]}, "run_times": {"this_property": ["r²SCAN single point with band energies (12 atoms, 256 k-points, bands at 51 k-points): 28 s on 4 vCPUs (AMD EPYC).", "r²SCAN single point with band energies, 4 runs (12 atoms, 256 k-points): from 13 s (bands at 132 k-points) to 26 s (bands at 320 k-points) on 16 vCPUs (AMD EPYC), summing to 77 s.", "BoltzTraP2, band interpolation and Boltzmann transport, 3 runs (12 atoms, 13 bands): from 6 s (51 irreducible k-points) to 8 s (273 irreducible k-points) on 4 vCPUs (Intel Xeon), summing to 20 s.", "Together these used 24 vCPU-minutes."]}}